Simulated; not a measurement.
{"formula": "LaCoGe3", "space_group": "I4mm", "property": "sound speeds, the Debye temperature, and rough estimates of the thermal conductivity", "method": {"name": "Christoffel's equation for sound, starting from the crystal as relaxed in r²SCAN", "program": "dft", "run_in": "r²SCAN", "by_quantity": ["Debye temperature, longitudinal speed of sound, transverse speed of sound: r²SCAN, from the elastic constants"], "in_general": "The elastic constants, from strained cells in the ground state's own method, give the speeds and the Debye temperature. Cahill's model gives the conductivity of a glass, and Slack's formula a rough one for the crystal, with no scattering calculated and the anharmonicity guessed from Poisson's ratio. In our test on 51 measured crystals, with r²SCAN's elastic constants, Slack's was typically off by a factor of 2.6, either way. The ground state's own program gives the stresses. Our own scripts fit the elastic constants to them, and apply the published formulas."}, "values": {"longitudinal_sound_speed_of_a_polycrystal_in_km/s": 4.95, "shear_sound_speed_of_a_polycrystal_in_km/s": 2.83, "Debye_mean_of_the_sound_speeds_in_km/s": 3.14, "highest_sound_speed_in_any_direction_in_km/s": 5.05, "lowest_sound_speed_in_any_direction_in_km/s": 2.71, "acoustic_impedance_of_a_polycrystal_in_MRayl": 36.8, "Debye_temperature_from_the_elastic_constants_in_K": 353, "least_lattice_thermal_conductivity_at_300_K_by_Cahill's_model_in_W/(m_K)": 0.77, "lattice_thermal_conductivity_at_300_K_by_Slack's_formula_in_W/(m_K)": null}, "structure": {"cell": {"a": 4.342, "c": 9.855}, "sites": [["La", "2a", 0, 0, 0], ["Co", "2a", 0, 0, 0.3341], ["Ge", "2a", 0, 0, 0.5667], ["Ge", "4b", 0, 0.5, 0.2415]], "relaxed_in": "r²SCAN", "starting_structure": "a measured one from the Crystallography Open Database"}, "notes_on_the_results": {"notes": ["Sound, from the elastic constants by the DFT code's r²SCAN: in a polycrystal 4.95 km/s lengthwise and 2.83 in shear, from a bulk modulus of 103 GPa, a shear modulus of 59.4 GPa and a density of 7.43 g/cm³. Its acoustic impedance is 36.8 MRayl.", "The three waves' speeds in km/s are 5.04, 2.95 and 2.71 along a; 4.91, 2.71 and 2.71 along c. Over all directions they range from 2.71 to 5.05.", "Debye temperature: 353 K, from a mean speed of 3.14 km/s, which is over the single crystal's directions and weights the slowest waves most.", "Cahill's model gives 0.77 W/(m K) at 300 K for the conductivity that its lattice would have as a glass, which is roughly the least that it could have.", "In r²SCAN it is a metal, whose electrons carry and scatter heat, so Slack's estimate is left out."]}, "run_times": {"this_calculation": ["r²SCAN relaxation in a fixed cell for the elastic constants, 4 runs (5 atoms, 16×16×16 k-mesh): from 1.9 min (5 steps) to 6.0 min (6 steps) on 16 vCPUs, summing to 15 min."]}}